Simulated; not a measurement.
{"material": "amorphous SiO₂/largely crystalline HfO₂ with an oxide layer of 75% Sc and 25% Sm", "family": "dipole layers between amorphous silica and largely crystalline hafnia", "design": {"dopant": "Sm", "codopant": "Sc", "share": 75}, "added_cations_1e14_per_cm2": {"Sc": 5.44, "Sm": 1.81}, "method": "Learned potentials made this structure. NEP89 quenched the two films, and PET-MAD relaxed them, and then, with every mass set to 25 u, melted the middle of the stack at 5000 K, held it at 3200 K for 4.5 ps, cooled it to 1400 K in 9 ps and then to 100 K, and relaxed it. r²SCAN in our DFT code at 500 eV (PAW, Γ point, dipole correction) then relaxed it for up to 12 steps, towards 0.12 eV/Å. Atoms tagged 0 stayed where the potentials put them, and those tagged 2 moved as one body. The undoped stacks' and crystalline oxides' values were calculated beforehand in our DFT code, with the same PAW files. A threshold shift is the vacuum step of a blank, which is the same stack with a layer of HfO₂, less this stack's. The learned potential is poor for open 4f shells, so it melted Y in place of Sm, and only the DFT relaxation tells the two apart. There Sm is trivalent, with its 4f electrons held in the core, so their levels are left out of the gap.", "check_against_measurements": "This method missed its check: for six elements, differences between mean shifts were 0.32 V off, where 0.25 was allowed and predicting no change gives 0.44. That supports a large change's direction, and not its size. The other quantities are unchecked. Measured with Sc alone, in other stacks: −0.05 V for a whole film of its oxide, with fixed charge taken out (Adachi et al., ECS Transactions 11(4), 157, 2007). No measured shift was compared for Sm.", "limits": "There is no silicon channel, gate metal or fixed charge, and the layer was put at the interface by hand. The potentials have no explicit long-range electrostatics. PET-MAD's energies favour large dipoles more than r²SCAN's do, so it probably exaggerates differences between layers. The slab's free faces can set its gap. The melt's height is fixed by an assumed volume for each oxide, which the added thickness mostly repeats.", "note": "This is one small glass. Its step scatters from glass to glass by 0.6 to 1.2 V, depending on the layer, so only the mean of many is a prediction. A state's shares are as our DFT code divides it among the atoms, and another division would give other shares.", "caution": "Some of these results are doubtful; see the notes after them.", "zero_of_the_shifts": "The blank only adds HfO₂ to HfO₂, which should shift nothing, yet its vacuum step lies 0.26 ± 0.05 V from that of the stack with no layer, for an unknown cause. So the zero of these shifts is unsure by about that much, and those from the blank were mostly more negative than the measured ones. This layer's mean shift is negative from the blank and positive from the stack with no layer, so the calculation doesn't show which way it moves a threshold.", "threshold_shift_of_all_cells_V": {"mean": -0.193, "standard_error": 0.064, "cells": 128, "mean_from_the_stack_with_no_layer": 0.072}, "r2SCAN": {"vacuum_step_hafnia_less_silica_eV": -1.336, "slab_gap_eV": 4.523, "highest_filled_state_shares": {"O": 0.95, "Si": 0.0, "Hf": 0.05, "Sc": 0.0, "Sm": 0.0}, "lowest_empty_state_shares": {"O": 0.39, "Si": 0.0, "Hf": 0.6, "Sc": 0.0, "Sm": 0.0}, "threshold_shift_V": 0.309, "largest_force_left_eV_per_angstrom": 1.349, "dopants": {"Sc": {"effective_coordination_number": 4.82, "oxygen_bond_angstrom": 2.072, "share_of_its_oxygens_on_Si": 0.48, "share_of_its_oxygens_on_Hf": 0.56}, "Sm": {"effective_coordination_number": 4.9, "oxygen_bond_angstrom": 2.306, "share_of_its_oxygens_on_Si": 0.36, "share_of_its_oxygens_on_Hf": 0.36}}, "Si_O_Si_bridges": 42, "oxygens_on_one_Si": 12, "O_O_bonds": 0}, "structure_from_the_learned_potentials": {"cell_angstrom": [10.5, 10.5, 29.0], "elements": "O Si O Si O O O O O O Si O Si O O O O Si O Si O O O Si O O Si O O O O Si Si Si O O Si O Si O O O O O O O Si Si Si O Si O Si Si O Si O O O O Si O Si Si O O O O O O Si O O Hf O O O O O O O Hf O O Hf O O Hf Hf Hf Hf O O O O O Hf O O O O O Hf O Hf Hf Hf O Hf O Hf Hf O O O Hf O Hf Hf O O O O Hf O O O O O O Hf O O Hf O O Hf O O Hf Hf O O O O Sc O O Sm O O Sc O O O Sc O O Sc Sm O Sc Sc O", "tags": "10001100010110110101101110011001111100011100111000100111100001000000010011211212221112221112221121211221212112211211211221221222211222112112221111111111111111111111", "positions_angstrom": [[1.168, 2.803, 10.752], [8.499, 0.38, 6.6], [6.005, 5.307, 8.192], [9.253, 5.872, 7.135], [5.489, 2.496, 11.955], [6.93, 3.42, 10.051], [2.183, 1.842, 8.381], [8.112, 10.235, 8.043], [0.698, 2.908, 6.46], [6.456, 8.954, 9.587], [9.8, 2.844, 7.308], [10.422, 5.906, 10.572], [0.981, 1.751, 9.516], [5.594, 0.103, 7.574], [2.593, 6.152, 10.903], [7.849, 1.386, 11.966], [1.512, 9.627, 8.049], [6.453, 7.843, 10.781], [10.091, 1.973, 8.644], [9.437, 7.095, 9.991], [4.38, 4.375, 9.862], [7.318, 10.379, 5.588], [6.402, 0.964, 9.89], [4.14, 5.648, 10.877], [6.231, 8.322, 12.309], [7.854, 5.862, 6.303], [1.434, 7.113, 6.286], [8.167, 2.081, 14.489], [2.458, 8.637, 10.041], [1.994, 0.681, 6.02], [9.397, 4.352, 7.674], [1.152, 5.964, 11.691], [8.105, 0.786, 13.478], [1.312, 3.065, 12.377], [0.602, 6.94, 12.829], [9.463, 10.418, 13.48], [5.011, 2.874, 6.385], [5.503, 6.865, 6.085], [4.252, 7.87, 6.093], [7.984, 7.12, 10.783], [1.278, 9.383, 12.341], [10.48, 2.584, 13.246], [9.069, 6.907, 8.399], [4.816, 9.271, 5.377], [10.269, 8.474, 10.258], [5.212, 6.805, 10.473], [5.619, 3.93, 12.722], [2.5, 8.381, 8.441], [2.096, 2.129, 6.776], [8.59, 2.023, 6.578], [1.102, 9.292, 10.738], [5.71, 4.23, 5.804], [5.738, 3.947, 9.068], [5.62, 4.847, 15.342], [7.095, 4.526, 12.593], [6.736, 2.069, 10.998], [1.455, 4.625, 12.552], [1.685, 7.072, 7.905], [0.053, 6.23, 6.167], [9.991, 10.393, 6.294], [1.025, 9.971, 6.519], [4.487, 5.03, 12.335], [6.66, 10.376, 8.756], [6.28, 5.552, 6.591], [3.852, 8.416, 7.56], [5.303, 1.534, 5.503], [3.381, 3.003, 6.351], [5.571, 2.79, 7.93], [1.128, 8.597, 5.691], [2.386, 2.098, 13.134], [5.718, 0.02, 5.951], [2.946, 6.941, 5.6], [9.642, 7.986, 17.744], [8.235, 9.308, 18.299], [6.393, 9.253, 21.803], [6.319, 8.625, 18.062], [1.089, 7.921, 19.402], [6.39, 4.006, 21.805], [9.342, 5.022, 14.707], [8.143, 3.68, 23.615], [8.142, 8.932, 23.616], [4.64, 5.121, 22.098], [8.589, 2.94, 16.802], [1.189, 0.183, 19.982], [9.942, 1.307, 19.49], [9.891, 9.255, 21.8], [1.149, 1.238, 23.563], [8.141, 10.369, 22.09], [1.254, 4.288, 18.122], [2.736, 1.386, 19.348], [7.865, 4.21, 18.232], [9.894, 1.28, 21.609], [4.643, 1.238, 23.562], [2.889, 4.008, 21.805], [8.365, 2.61, 19.457], [4.772, 1.012, 16.145], [4.643, 10.368, 22.091], [4.662, 0.568, 19.565], [1.14, 3.678, 23.623], [1.392, 7.968, 15.96], [4.271, 5.39, 16.068], [6.392, 6.531, 21.613], [2.891, 7.784, 23.195], [8.171, 5.374, 19.962], [2.891, 2.531, 23.19], [4.647, 4.569, 18.059], [9.892, 2.534, 23.191], [1.064, 3.33, 16.251], [9.767, 3.253, 15.178], [1.137, 8.931, 23.617], [1.142, 5.119, 22.098], [9.865, 6.676, 19.418], [8.169, 7.944, 19.796], [2.894, 1.284, 21.603], [8.15, 0.088, 19.96], [2.919, 7.035, 19.581], [4.637, 3.678, 23.619], [6.295, 7.081, 19.59], [4.737, 9.823, 17.335], [9.895, 4.003, 21.804], [8.135, 1.241, 23.56], [1.137, 5.387, 19.946], [1.148, 6.491, 23.567], [1.14, 10.371, 22.09], [0.902, 0.359, 10.331], [2.896, 6.534, 21.611], [2.89, 9.259, 21.808], [9.891, 6.53, 21.613], [8.143, 6.49, 23.568], [9.86, 5.097, 18.017], [6.561, 1.461, 19.49], [6.39, 1.281, 21.604], [4.643, 8.928, 23.616], [6.393, 7.782, 23.195], [5.979, 3.241, 18.927], [0.938, 2.624, 19.208], [9.892, 7.786, 23.192], [4.52, 5.434, 19.891], [4.604, 8.008, 20.032], [6.39, 2.533, 23.188], [8.144, 5.12, 22.095], [4.642, 6.488, 23.572], [6.872, 0.573, 17.645], [3.202, 3.09, 18.166], [1.323, 0.226, 15.05], [6.697, 1.788, 15.936], [6.9, 0.007, 14.292], [2.741, 5.767, 17.913], [2.673, 1.71, 15.733], [6.212, 3.848, 16.532], [8.369, 7.848, 14.224], [8.118, 5.936, 13.532], [2.641, 0.356, 17.639], [3.239, 8.382, 17.881], [4.738, 8.616, 15.702], [3.218, 7.263, 16.243], [6.401, 5.782, 18.062], [6.435, 6.087, 14.738], [1.035, 9.09, 17.696], [0.013, 8.406, 14.198], [9.9, 0.06, 17.932], [6.47, 8.491, 14.234], [0.889, 0.63, 13.236], [5.275, 3.619, 14.3]]}, "structure_after_r2SCAN": {"cell_angstrom": [10.5, 10.5, 29.0], "elements": "O Si O Si O O O O O O Si O Si O O O O Si O Si O O O Si O O Si O O O O Si Si Si O O Si O Si O O O O O O O Si Si Si O Si O Si Si O Si O O O O Si O Si Si O O O O O O Si O O Hf O O O O O O O Hf O O Hf O O Hf Hf Hf Hf O O O O O Hf O O O O O Hf O Hf Hf Hf O Hf O Hf Hf O O O Hf O Hf Hf O O O O Hf O O O O O O Hf O O Hf O O Hf O O Hf Hf O O O O Sc O O Sm O O Sc O O O Sc O O Sc Sm O Sc Sc O", "tags": "10001100010110110101101110011001111100011100111000100111100001000000010011211212221112221112221121211221212112211211211221221222211222112112221111111111111111111111", "positions_angstrom": [[1.229, 2.844, 10.666], [8.499, 0.38, 6.6], [6.005, 5.307, 8.192], [9.253, 5.872, 7.135], [5.561, 2.493, 11.922], [6.974, 3.434, 9.988], [2.183, 1.842, 8.381], [8.112, 10.235, 8.043], [0.698, 2.908, 6.46], [6.446, 8.91, 9.472], [9.8, 2.844, 7.308], [10.443, 5.898, 10.423], [0.985, 1.75, 9.491], [5.594, 0.103, 7.574], [2.601, 6.137, 10.715], [8.031, 1.559, 11.881], [1.512, 9.627, 8.049], [6.419, 7.853, 10.681], [10.091, 1.973, 8.644], [9.457, 7.131, 9.96], [4.372, 4.327, 9.835], [7.318, 10.379, 5.588], [6.463, 0.926, 9.934], [4.12, 5.63, 10.789], [6.18, 8.402, 12.15], [7.854, 5.862, 6.303], [1.434, 7.113, 6.286], [8.317, 2.395, 14.373], [2.443, 8.649, 10.05], [1.994, 0.681, 6.02], [9.397, 4.352, 7.674], [1.18, 5.995, 11.516], [8.251, 1.046, 13.432], [1.384, 3.134, 12.262], [0.684, 7.05, 12.521], [9.554, 10.607, 13.578], [5.011, 2.874, 6.385], [5.503, 6.865, 6.085], [4.252, 7.87, 6.093], [7.981, 7.12, 10.772], [1.258, 9.539, 12.361], [10.567, 2.678, 13.139], [9.069, 6.907, 8.399], [4.816, 9.271, 5.377], [10.246, 8.519, 10.291], [5.231, 6.757, 10.424], [5.617, 3.966, 12.603], [2.5, 8.381, 8.441], [2.096, 2.129, 6.776], [8.59, 2.023, 6.578], [1.106, 9.334, 10.769], [5.71, 4.23, 5.804], [5.738, 3.947, 9.068], [5.582, 5.164, 15.061], [7.053, 4.631, 12.435], [6.826, 2.106, 10.957], [1.481, 4.704, 12.443], [1.685, 7.072, 7.905], [0.053, 6.23, 6.167], [9.991, 10.393, 6.294], [1.025, 9.971, 6.519], [4.408, 5.007, 12.256], [6.66, 10.376, 8.756], [6.28, 5.552, 6.591], [3.852, 8.416, 7.56], [5.303, 1.534, 5.503], [3.381, 3.003, 6.351], [5.571, 2.79, 7.93], [1.128, 8.597, 5.691], [2.484, 2.241, 13.052], [5.718, 0.02, 5.951], [2.946, 6.941, 5.6], [9.736, 8.768, 17.2], [8.413, 10.122, 17.888], [6.525, 10.119, 21.438], [6.566, 9.322, 17.568], [1.162, 8.733, 18.989], [6.522, 4.872, 21.44], [9.455, 5.548, 14.165], [8.275, 4.546, 23.251], [8.275, 9.798, 23.251], [4.773, 5.987, 21.733], [8.788, 3.805, 16.468], [1.292, 1.02, 19.686], [10.08, 2.086, 19.125], [10.024, 10.12, 21.435], [1.281, 2.104, 23.198], [8.273, 11.235, 21.725], [1.323, 5.024, 17.736], [2.877, 2.119, 19.053], [7.987, 4.953, 17.9], [10.027, 2.146, 21.244], [4.775, 2.104, 23.198], [3.021, 4.873, 21.44], [8.499, 3.404, 19.11], [4.895, 1.367, 15.954], [4.775, 11.234, 21.726], [4.813, 1.328, 19.37], [1.272, 4.544, 23.258], [1.446, 8.24, 15.577], [4.205, 5.7, 15.712], [6.524, 7.396, 21.248], [3.023, 8.65, 22.83], [8.238, 6.222, 19.574], [3.023, 3.397, 22.825], [4.759, 5.235, 17.812], [10.024, 3.4, 22.826], [1.138, 4.034, 15.904], [9.859, 3.812, 14.831], [1.269, 9.797, 23.252], [1.274, 5.985, 21.733], [10.0, 7.503, 19.017], [8.336, 8.753, 19.372], [3.026, 2.15, 21.238], [8.311, 0.879, 19.613], [2.949, 7.792, 19.17], [4.77, 4.544, 23.254], [6.47, 7.825, 19.154], [4.751, 10.197, 17.136], [10.027, 4.869, 21.439], [8.267, 2.107, 23.195], [1.276, 6.213, 19.573], [1.28, 7.357, 23.202], [1.273, 11.236, 21.725], [0.898, 0.367, 10.285], [3.028, 7.4, 21.246], [3.022, 10.125, 21.443], [10.023, 7.396, 21.248], [8.276, 7.356, 23.204], [9.989, 5.908, 17.668], [6.697, 2.215, 19.155], [6.522, 2.147, 21.239], [4.775, 9.794, 23.251], [6.525, 8.648, 22.83], [6.082, 4.014, 18.725], [1.071, 3.416, 18.857], [10.024, 8.652, 22.827], [4.66, 6.259, 19.564], [4.723, 8.847, 19.282], [6.522, 3.399, 22.823], [8.276, 5.986, 21.731], [4.774, 7.354, 23.208], [7.138, 1.379, 17.356], [3.339, 3.732, 17.775], [1.514, 0.583, 15.209], [6.672, 2.269, 15.629], [6.945, 0.342, 14.125], [2.877, 6.427, 17.588], [2.884, 2.348, 15.55], [6.277, 4.355, 16.305], [8.202, 8.091, 13.986], [7.935, 6.258, 13.136], [2.808, 0.956, 17.478], [3.13, 8.971, 17.37], [4.808, 8.987, 15.461], [3.273, 7.673, 15.834], [6.464, 6.498, 17.633], [6.285, 6.379, 14.336], [1.163, 9.837, 17.029], [-0.124, 8.326, 14.01], [10.083, 0.849, 17.571], [6.414, 8.849, 14.06], [0.993, 0.749, 13.375], [5.305, 3.736, 14.216]]}, "notes_on_the_results": {"known_limit": "Where our DFT code holds a lanthanide's 4f shell in the core, it uses pslibrary's PAW files with an added f projector. That projector was set by agreement with VASP, so a repeat in VASP isn't wholly independent. "}, "run_times": ["melt and quench of 2 cells with the learned potential PET-MAD, 64 runs (164 atoms): 2,531 to 5,647 s each on 4 vCPUs (AMD EPYC, Intel Xeon).", "r²SCAN relaxation in our DFT code, 128 runs (164 atoms): 131 to 772 s each on 16 vCPUs (AMD EPYC, Intel Xeon).", "HSE06 single point in our DFT code, 4 runs (164 atoms): 539 to 1,003 s each on 16 vCPUs (AMD EPYC, Intel Xeon)."]}